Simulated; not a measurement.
{"formula": "La3MgIn", "space_group": "Cmcm", "property": "relaxed structure and formation energy", "method": {"name": "r²SCAN", "program": "dft", "known_error": "On alloys and other crystals with few anions or none in our tests, it missed measured formation enthalpies by 0.05 eV per atom and volumes by 1.5% on average. Its competing phases and elements may have used any of our builds. Put on one zero, their energies agreed within 0.13 meV per atom in nine of ten, but about one magnetic run in fifty ended in another state."}, "notes": ["A learned potential took the relaxation's first steps, and DFT finished it. No distortion of lower symmetry was looked for, except any that an order of spins or orbitals brings, so the crystal may be unstable against one.", "The hull is built from a list of measured and predicted phases of these elements, in the same method. Most of those were relaxed by a learned potential and then loosely by DFT, which in a few left the potential's cell as it was.", "The states at the Fermi level are averaged over about 0.1 eV.", "A label such as La1 counts that element's sites, in the structure's order.", "The formation energy is relative to double hcp La, hcp Mg and tetragonal In.", "Our list of phases has no other structure of this formula, so none was compared.", "r²SCAN can give a metal moments that are too large, or that the real one lacks, and can choose the wrong order."], "caution": "Some of these results are doubtful; see the notes after them.", "structure": {"cell": {"a": 5.657, "b": 20.499, "c": 5.651}, "sites": [["La", "4c", 0, 0.0613, 0.25], ["La", "4c", 0, 0.2497, 0.25], ["La", "4c", 0, 0.4386, 0.25], ["Mg", "4c", 0, 0.6544, 0.25], ["In", "4c", 0, 0.8441, 0.25]], "relaxed_in": "r²SCAN", "before_relaxation": {"source": "a calculated one from the Alexandria database", "space_group": "Cmcm", "cell": {"a": 5.632, "b": 20.258, "c": 5.615}, "sites": [["La", "4c", 0, 0.0563, 0.25], ["La", "4c", 0, 0.2478, 0.25], ["La", "4c", 0, 0.4371, 0.25], ["Mg", "4c", 0, 0.6523, 0.25], ["In", "4c", 0, 0.8463, 0.25]]}}, "values": {"formation_energy_eV_per_atom": -0.324, "energy_above_hull_meV_per_atom": 28, "cohesive_energy_eV_per_atom": 3.5, "band_gap_eV": 0.0, "states_at_fermi_level_per_eV_per_atom": 0.72, "unenhanced_sommerfeld_coefficient_mJ_per_K2_per_mol_of_atoms": 1.7, "density_g_per_cm3": 5.63, "volume_Å3_per_atom": 32.77, "magnetic_order": "antiferromagnetic", "kind_of_order_is_decided_in_this_method": false, "net_moment_μB_per_formula_unit": 0.0, "dimensions_of_bonding": 3, "is_polar": false, "nearest_neighbours_Å": {"La–Mg": 3.41, "La–In": 3.42}, "neighbours": {"La1": "2 Mg at 3.41 Å, 2 In at 3.43 Å and 9 La (4 at 3.78, 1 at 3.86 and 4 at 4.00 Å)", "La2": "4 In (2 at 3.42 and 2 at 3.43 Å), 4 Mg at 3.44 Å and 6 La (1 at 3.86, 1 at 3.87 and 4 at 4.00 Å)", "La3": "2 Mg at 3.41 Å, 2 In at 3.43 Å and 9 La at 3.78 to 4.00 Å", "Mg": "8 La (4 at 3.41 and 4 at 3.44 Å)", "In": "8 La (2 at 3.42 and 6 at 3.43 Å)"}, "shortest_distances_of_other_pairs_Å": {"Mg–In": 3.89}, "lowest_mixture_of_other_formulas": [{"formula": "La3In", "space_group": "P6_3/mmc", "share_of_atoms": 0.64, "formation_energy_eV_per_atom": -0.392, "structure_is_by_analogy": true}, {"formula": "LaMg2", "space_group": "Fd-3m", "share_of_atoms": 0.24, "formation_energy_eV_per_atom": -0.15, "structure_is_by_analogy": true}, {"formula": "LaMgIn", "space_group": "P-62m", "share_of_atoms": 0.12, "formation_energy_eV_per_atom": -0.542, "structure_is_by_analogy": true}], "energy_above_that_mixture_meV_per_atom": 28}, "notes_on_the_results": {"notes": ["The La₃In in the mixture lies 6 meV per atom below a measured form, which is in space group Pm-3m (COD 1538828).", "The magnetic order is undecided, since the lowest states are too close to rank with confidence.", "In its magnetic order, a distortion strains the crystal by up to 0.2%, which is averaged out in the structure that is given."]}, "run_times": {"relaxation_and_ground_state": ["The learned potential PET-MAD, first guess at the structure, which DFT may not use (10 atoms): 10 s on 4 vCPUs (AMD EPYC).", "r²SCAN single point, 10 runs (10 atoms): from 14 s (100 k-points, light settings) to 75 s (100 k-points, spin-polarised, light settings) on 4 vCPUs (AMD EPYC), summing to 7.0 min.", "r²SCAN single point, 19 runs (spin-polarised): from 11 s (20 atoms, 50 k-points, light settings) to 2.0 min (20 atoms, 192 k-points) on 16 vCPUs (AMD EPYC), summing to 10 min.", "r²SCAN relaxation, 3 runs (spin-polarised): from 34 s (10 atoms, 128 k-points, 5 steps) to 3.1 min (20 atoms, 192 k-points, 4 steps) on 16 vCPUs (AMD EPYC), summing to 5.6 min.", "r²SCAN single point with band energies (20 atoms, 192 k-points, bands at 202 k-points, spin-polarised): 5.5 min on 16 vCPUs (AMD EPYC).", "Together these used 6.1 vCPU-hours."]}}